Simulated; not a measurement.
{"formula": "CaNi5", "space_group": "Imma", "property": "plasma frequency and Fermi velocity", "method": {"name": "r²SCAN", "program": "The DFT code and BoltzTraP2 26.3.1", "known_error": "In our tests on 28 metals, its plasma frequencies missed the measured ones by 13% in the median and were mostly too high, most of all in the magnets Fe and FeSn, at 1.7 and 2.6 times the measured."}, "notes": ["BoltzTraP2 interpolated the bands from 4533 irreducible k-points. The sums over the Fermi surface are at 300 K, without spin–orbit coupling. The plasma frequency is Drude's, unscreened. All electrons are taken to have one mean free path λ, which isn't calculated. Correlations that make electrons heavier are left out.", "These are the figures of the magnetic order that is given, and can change much with that order.", "The remaining notes are on the crystal's structure and ground state.", "r²SCAN can give a metal moments that are too large, or that the real one lacks, and can choose the wrong order."], "structure": {"cell": {"a": 7.777, "b": 8.459, "c": 4.884}, "sites": [["Ca", "4e", 0, 0.25, 0.748], ["Ni", "4c", 0.25, 0.25, 0.25], ["Ni", "8f", 0.251, 0, 0], ["Ni", "8h", 0, 0.0833, 0.2469]], "relaxed_in": "r²SCAN", "starting_structure": "a calculated one from the Materials Project"}, "values": {"plasma_frequency_eV": 4.3, "rms_fermi_velocity_1e5_m_per_s": 3.31, "resistivity_times_mean_free_path_1e-16_ohm_m2": 10.8, "lowest_plasma_frequency_eV": 4.07, "highest_plasma_frequency_eV": 4.67, "resistivity_times_mean_free_path_along_best_axis_1e-16_ohm_m2": 8.81, "resistivity_times_mean_free_path_along_worst_axis_1e-16_ohm_m2": 12.4, "spin_polarisation_of_current_percent": 19}, "ground_state": {"method": "r²SCAN", "program": "dft", "energy_above_hull_meV_per_atom": 1, "magnetic_order": "ferromagnetic"}, "notes_on_the_results": {"notes": ["The plasma frequency is 4.67 eV along a, 4.12 along c and 4.07 along b, with a root mean square of 4.30.", "The resistivity times λ is 8.81 × 10⁻¹⁶ Ω m² along a, 11.9 along c and 12.4 along b, with a harmonic mean of 10.8.", "The mean plasma frequency is 3.31 eV for the majority spin and 2.73 eV for the minority spin, which add in squares. In these sums the two spins have 0.14 and 0.72 states per eV and atom, with root-mean-square velocities of 6.41 and 2.30 × 10⁵ m/s. With one relaxation time, the current's spin polarisation is 19%, in favour of the majority spin.", "The remaining notes are on the crystal's structure and ground state.", "The crystal's structure is within 0.1 Å of space group P6/mmm."]}, "run_times": {"this_property": ["r²SCAN single point with band energies, 24 runs (12 atoms, 576 k-points, spin-polarised): from 29 s (bands at 89 k-points) to 2.1 min (bands at 378 k-points) on 16 vCPUs, summing to 20 min.", "BoltzTraP2, band interpolation and Boltzmann transport, 4 runs (12 atoms): from 13 s (20 bands, 89 irreducible k-points) to 26 s (23 bands, 1,462 irreducible k-points) on 4 vCPUs (AMD EPYC), summing to 68 s.", "BoltzTraP2, band interpolation and Boltzmann transport (12 atoms, 23 bands, 4,533 irreducible k-points): 74 s on 32 vCPUs (Intel Xeon).", "Together these used 5.9 vCPU-hours."]}}